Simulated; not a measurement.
{"formula": "MgRh3Zn4", "space_group": "P4/mmm", "property": "plasma frequency and Fermi velocity", "method": {"name": "r²SCAN", "program": "The DFT code and BoltzTraP2 26.3.1", "known_error": "In our tests on 28 metals, its plasma frequencies missed the measured ones by 13% in the median and were mostly too high, most of all in the magnets Fe and FeSn, at 1.7 and 2.6 times the measured."}, "notes": ["BoltzTraP2 interpolated the bands from 180 irreducible k-points. The sums over the Fermi surface are at 300 K, without spin–orbit coupling. The plasma frequency is Drude's, unscreened. All electrons are taken to have one mean free path λ, which isn't calculated. Correlations that make electrons heavier are left out."], "structure": {"cell": {"a": 4.257, "c": 6.102}, "sites": [["Mg", "1a", 0, 0, 0], ["Rh", "1b", 0, 0, 0.5], ["Rh", "1c", 0.5, 0.5, 0], ["Rh", "1d", 0.5, 0.5, 0.5], ["Zn", "4i", 0, 0.5, 0.2659]], "relaxed_in": "r²SCAN", "starting_structure": "a calculated one from the Alexandria database"}, "values": {"plasma_frequency_eV": 5.27, "rms_fermi_velocity_1e5_m_per_s": 7.72, "resistivity_times_mean_free_path_1e-16_ohm_m2": 14.0, "lowest_plasma_frequency_eV": 3.72, "highest_plasma_frequency_eV": 5.89, "resistivity_times_mean_free_path_along_best_axis_1e-16_ohm_m2": 11.2, "resistivity_times_mean_free_path_along_worst_axis_1e-16_ohm_m2": 28.9}, "ground_state": {"method": "r²SCAN", "program": "dft", "energy_above_hull_meV_per_atom": 6, "magnetic_order": "none"}, "notes_on_the_results": {"notes": ["The plasma frequency is 5.89 eV in the ab plane and 3.72 along c, with a root mean square of 5.27. On their own k-mesh, these sums have 0.25 states per eV and atom at the Fermi level.", "The resistivity times λ is 11.2 × 10⁻¹⁶ Ω m² in the ab plane and 28.9 along c, with a harmonic mean of 14.0."]}, "run_times": {"this_property": ["r²SCAN single point with band energies, 2 runs (8 atoms, 392 k-points): 9 s (bands at 180 k-points) and 12 s (bands at 75 k-points) on 4 vCPUs (AMD EPYC).", "r²SCAN single point with band energies (8 atoms, 392 k-points, bands at 320 k-points): 13 s on 16 vCPUs (AMD EPYC).", "BoltzTraP2, band interpolation and Boltzmann transport, 2 runs (8 atoms, 5 bands): 7 s (75 irreducible k-points) and 7 s (180 irreducible k-points) on 4 vCPUs (AMD EPYC).", "Together these used 5.8 vCPU-minutes."]}}